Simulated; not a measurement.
{"formula": "Cd2GeAs4", "space_group": "Pnma", "property": "orbital make-up of the electronic states", "method": {"name": "r²SCAN, with Löwdin's projections of the states", "program": "our DFT code", "known_error": "In our tests on 61 crystals, our DFT code and VASP agreed within 0.05 eV on a centre and 1 point on a share nine times in ten, but another choice of orbitals often changes a share by 10 to 60% of itself, and typically moves a centre by 0.1 eV, or by 0.3 for an early metal's d and 0.7 for a metal's p."}, "notes": ["Our DFT code projects the states on free atoms' orbitals, made orthogonal by Löwdin's method, and our own script averages over energy, so counts and shares are approximate.", "A shell's centre is the mean energy of the middle 80% of its filled states, over all its element's atoms, and its marks are the means around their 10% and 90% points. Its count includes its share of the bonds, so a formally empty shell has one too.", "In our tests against measurement (in arXiv:1505.05245 and arXiv:2007.11150), r²SCAN put the d states of Zn and Cd 1.6 to 3.2 eV too high.", "Energies are from the valence-band top, and states are counted down to −17 eV. A shell may have gaps between its marks, so its centre is a mean and needn't be a level. Weight in a distant band can pull a mark far out, and the centre too.", "The shares of the highest filled and the lowest empty state are means over any states that are degenerate with them. Those within 0.3 eV can differ, since a flatter band nearby can outweigh that state.", "The rest of the states lies in shells that aren't named, such as most elements' outer s, or in no orbital, as between the atoms. Most metals' empty p shells aren't projected on, so their neighbours' counts and shares take in part of that weight."], "caution": "The crystal's structure or ground state is in some doubt; see the notes after the results.", "structure": {"cell": {"a": 7.293, "b": 7.466, "c": 12.738}, "sites": [["Cd", "8d", 0.0948, 0.0211, 0.1298], ["Ge", "4c", 0.4184, 0.25, 0.9184], ["As", "4c", 0.0944, 0.25, 0.9621], ["As", "4c", 0.1103, 0.25, 0.4219], ["As", "8d", 0.044, 0.5108, 0.675]], "relaxed_in": "r²SCAN", "starting_structure": "a measured one from the Crystallography Open Database"}, "values": {"filled_shells": {"Cd 4d": {"electrons_per_atom": 10.0, "centre_eV": -9.02, "lower_mark_eV": -9.3, "upper_mark_eV": -8.7}, "Ge 4s": {"electrons_per_atom": 1.4, "centre_eV": -9.51, "lower_mark_eV": -13.3, "upper_mark_eV": -5.8}, "Ge 4p": {"electrons_per_atom": 2.4, "centre_eV": null, "lower_mark_eV": null, "upper_mark_eV": -1.9}, "As 4s": {"electrons_per_atom": 1.7, "centre_eV": -11.0, "lower_mark_eV": -13.6, "upper_mark_eV": -5.3}, "As 4p": {"electrons_per_atom": 3.8, "centre_eV": -3.18, "lower_mark_eV": -7.3, "upper_mark_eV": -1.1}}, "shares_within_0.3_eV_of_the_valence_band_top_percent": {"As 4p": 82, "Cd 4d": 3, "Ge 4p": 3, "As 4s": 2, "Ge 4s": 1, "the rest": 9}, "shares_within_0.3_eV_of_the_conduction_band_bottom_percent": {"As 4p": 39, "As 4s": 17, "Ge 4s": 12, "Ge 4p": 5, "Cd 4d": 1, "the rest": 26}, "shares_of_the_highest_filled_state_percent": {"As 4p": 80, "Cd 4d": 4, "As 4s": 2, "the rest": 14}, "shares_of_the_lowest_empty_state_percent": {"As 4p": 33, "As 4s": 25, "Ge 4s": 15, "Ge 4p": 2, "Cd 4d": 1, "the rest": 25}}, "ground_state": {"method": "r²SCAN", "program": "our DFT code", "energy_above_hull_meV_per_atom": 2, "magnetic_order": "none"}, "notes_on_the_results": {"notes": ["Part of Ge 4p lies far down, among the s bands, which pull its lower mark down to −11.8 eV, and can pull its centre too, which comes out at −4.95 eV, so neither is given as a value.", "The remaining notes are on the crystal's structure and ground state.", "In r²SCAN, a gap as narrow as this crystal's is often half the real one, or less."]}, "run_times": {"this_property": ["Our DFT code, r²SCAN single point with density of states (28 atoms, 48 k-points, 320-point k-mesh for the density of states): 93 s on 16 vCPUs (AMD EPYC)."]}}